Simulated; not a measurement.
{"formula": "ZrCrSi", "space_group": "Pnma", "property": "surface energy and work function", "of": {"face": "(0 0 1)", "termination": "Zr, with Si at 0.28 Å beneath it as cut"}, "method": {"name": "r²SCAN on a slab", "program": "dft", "known_error": "In our r²SCAN tests on four faces of Fe and Ni, work functions were 0.25 to 1.0 eV too low, and Fe's mean surface energy matched measurement; other magnets' are untested."}, "notes": ["The slab was started in the crystal's magnetic order, and no other was tried at the face.", "The surface stress is rough: in our test on one face of a metal, it went from 0.8 to 1.9 N/m with the mesh and the thickness.", "The moments are sizes, for each element's outermost atoms, however deep those lie. Each is within a sphere whose radius is about 0.4 of its atom's shortest bond, so a change in that bond at the face changes the value by that alone.", "The cut breaks 24.1 Zr–Cr (3.04 to 3.14 Å), 16.1 Zr–Si (2.77 Å), 8.0 Cr–Si (2.58 Å) and 8.0 Zr–Zr (3.59 Å) bonds per nm², for the two new faces together.", "The slab is bare and stoichiometric. A learned potential (PET-OMat) chose its cut and starting positions, from which r²SCAN relaxed it. A reconstruction may have been missed, and no other thickness was tried.", "The remaining notes are on the crystal's structure and ground state.", "A real form can lie above another if it is made at high pressure or temperature. DFT can also misrank two forms, as r²SCAN puts rutile above anatase, and hcp Co above bcc.", "r²SCAN puts the magnetic metals Cr, Fe and Co too low in energy beside many of their compounds, so one that has been made can seem unstable, most of all where that element is among its competing phases.", "r²SCAN can give a metal moments that are too large, or that the real one lacks, and can choose the wrong order.", "r²SCAN's large moments on Cr made several metals' volumes over 5% too large in our tests."], "caution": "The crystal's structure or ground state is in some doubt; see the notes after the results.", "values": {"surface_energy_J_per_m2": 2.35, "work_function_eV": 3.79, "tensile_surface_stress_averaged_over_directions_N_per_m": 0.6, "outer_atoms_move_out_from_slab_middle_A": {"Zr": -0.1}, "moment_within_spheres_of_topmost_atoms_μB": {"Cr": 3.25}, "their_moment_within_spheres_in_the_crystal_μB": {"Cr": 2.72}}, "structure": {"cell": {"a": 6.721, "b": 3.7, "c": 7.93}, "sites": [["Zr", "4c", 0.0324, 0.25, 0.1709], ["Cr", "4c", 0.1309, 0.25, 0.5586], ["Si", "4c", 0.2631, 0.25, 0.8643]], "relaxed_in": "r²SCAN", "starting_structure": "a calculated one from the Materials Project", "slab": {"atoms": 24, "thickness_A": 15.9, "surface_cell": {"a": 3.7, "b": 6.72, "gamma": 90.0}}}, "ground_state": {"method": "r²SCAN", "program": "dft", "energy_above_hull_meV_per_atom": 25, "magnetic_order": "antiferromagnetic"}, "notes_on_the_results": {"notes": ["The remaining notes are on the crystal's structure and ground state.", "The crystal lies 25 meV per atom above another structure of this formula, one built by analogy with a form of ZrVSi, in space group P4/nmm."]}, "run_times": {"this_property": ["The learned potential PET-OMat, first guess at the structure, which DFT may not use (12 atoms): 11 s on 4 vCPUs (AMD EPYC).", "The learned potential PET-OMat, screening and relaxations of candidate slabs, 4 runs (at most 96 atoms): from 33 s (1 face) to 2.5 min (13 faces) on 16 vCPUs, summing to 4.3 min.", "r²SCAN relaxation in a fixed cell, 3 runs (24 atoms, spin-polarised, cell with vacuum): from 1.9 min (50 k-points, 5 steps) to 2.5 min (40 k-points, 6 steps) on 16 vCPUs (Intel Xeon), summing to 6.4 min.", "r²SCAN single point, 6 runs (spin-polarised): from 65 s (12 atoms, 1,050 k-points) to 3.0 min (24 atoms, 105 k-points, cell with vacuum) on 16 vCPUs (Intel Xeon), summing to 11 min.", "Together these used 5.9 vCPU-hours.", "These runs were for 3 cuts of its faces together."]}}